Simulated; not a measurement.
{"formula": "AgInF4", "space_group": "P2_1/c", "property": "band gap", "method": {"name": "HSE06, without phonons or spin–orbit coupling, but for the values that name the coupling", "program": "dft", "known_error": "In our tests on 80 compounds of Cu or Ag, HSE06 missed the measured gap by 0.35 eV on average, and was usually too narrow."}, "structure": {"cell": {"a": 5.882, "b": 5.336, "c": 5.649, "beta": 97.83}, "sites": [["Ag", "2a", 0, 0, 0], ["In", "2d", 0.5, 0, 0.5], ["F", "4e", 0.1866, 0.1479, 0.3856], ["F", "4e", 0.384, 0.6804, 0.2945]], "relaxed_in": "r²SCAN", "starting_structure": "a calculated one from the Open Quantum Materials Database"}, "values": {"band_gap_eV": 2.66, "gap_type": "direct", "valence_top_at": "Γ", "conduction_bottom_at": "Γ", "least_direct_gap_eV": 2.66, "band_gap_with_spin_orbit_eV": 2.61}, "ground_state": {"method": "r²SCAN", "program": "dft", "energy_above_hull_meV_per_atom": 18, "band_gap_eV": 1.21, "magnetic_order": "none"}, "notes_on_the_results": {"notes": ["The gap with spin–orbit coupling is HSE06's, less the 0.05 eV that the coupling takes from the gap in r²SCAN on this structure."]}, "run_times": {"this_property": ["HSE06 single point with band energies (12 atoms, 90 k-points, bands at 7 k-points): 34 s on 16 vCPUs (AMD EPYC).", "r²SCAN+SOC single point with band energies (12 atoms, 48 k-points, with a search for the band edges over many further k-points): 10 s on 16 vCPUs (AMD EPYC).", "Together these used 12 vCPU-minutes.", "Of these, the runs added for a study of the band edges with spin–orbit coupling (methods run: r²SCAN+SOC) used 2.7 vCPU-minutes.", "A calculation may also rest on runs that weren't added for it."]}}